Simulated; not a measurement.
{"formula": "MgV4S8", "space_group": "P-1", "property": "magnetic ordering temperature, exchange couplings and magnons", "method": {"name": "r²SCAN linear response, with a classical Monte Carlo", "program": "The DFT code and UppASD 6.0.2"}, "notes": ["The spins are turned slightly, with all the electrons free to relax, and the energy is mapped on E = −Σ J e·e over pairs of unit vectors, so a positive J favours parallel spins.", "The Curie–Weiss temperature is much rougher than an ordering temperature, and can have the wrong sign where couplings compete.", "A coupling's neighbours are the number of such pairs that an atom of its first site has, on average.", "With the same couplings, quantum spins S would have mean-field and Curie–Weiss temperatures (S + 1)/S times as large as these classical ones.", "An element's sites are numbered as they come in the structure.", "The remaining notes are on the crystal's structure and ground state.", "r²SCAN can choose the wrong magnetic order, or give one to a crystal that really has none."], "caution": "Some of these results are doubtful; see the notes after them.", "values": {"curie_temperature_K": 353, "mean_field_temperature_K": 886, "curie_weiss_temperature_K": 886, "model_keeps_the_order": true, "magnon_bandwidth_meV": 550, "spin_wave_stiffness_meV_Å2": 240, "exchange_stiffness_pJ_per_m": 2.4, "mean_spins_with_what_they_induce_μB": {"V1": 1.52, "V2": 1.48}, "chief_couplings": [{"pair": "V1–V1", "distance_Å": 3.0, "neighbours": 1, "J_meV": 76.3}, {"pair": "V1–V2", "distance_Å": 3.07, "neighbours": 1, "J_meV": 78.6}, {"pair": "V1–V2", "distance_Å": 3.1, "neighbours": 1, "J_meV": 61.3}, {"pair": "V1–V2", "distance_Å": 3.62, "neighbours": 1, "J_meV": -1.3}, {"pair": "V1–V2", "distance_Å": 3.7, "neighbours": 1, "J_meV": 8.2}, {"pair": "V1–V2", "distance_Å": 6.95, "neighbours": 1, "J_meV": 0.7}, {"pair": "V2–V2", "distance_Å": 3.17, "neighbours": 1, "J_meV": 70.1}, {"pair": "V2–V2", "distance_Å": 3.66, "neighbours": 1, "J_meV": 14.1}, {"pair": "V2–V2", "distance_Å": 5.38, "neighbours": 1, "J_meV": -16.5}]}, "structure": {"cell": {"a": 6.712, "b": 6.751, "c": 6.907, "alpha": 102.5, "beta": 105.32, "gamma": 119.77}, "sites": [["Mg", "1a", 0, 0, 0], ["V", "2i", 0.2194, 0.7261, 0.5014], ["V", "2i", 0.2565, 0.2943, 0.5147], ["S", "2i", 0.192, 0.0254, 0.7208], ["S", "2i", 0.2111, 0.5485, 0.7561], ["S", "2i", 0.2924, 0.4737, 0.2612], ["S", "2i", 0.3142, 0.998, 0.3037]], "relaxed_in": "r²SCAN", "starting_structure": "a calculated one from the Alexandria database"}, "ground_state": {"method": "r²SCAN", "program": "dft", "energy_above_hull_meV_per_atom": 7, "magnetic_order": "ferromagnetic"}, "notes_on_the_results": {"notes": ["In this calculation it is an insulator, with a gap of 0.29 eV. That is judged on a k-mesh, between whose points so narrow a gap may close.", "All of one atom's couplings add up to: V1 +234, V2 +224 meV. The model fades them out between 7 and 14 Å, and each sum is of the faded ones, though the chief couplings are given whole.", "In the model this order is stable against every small turn, so no spiral, canting or other order lies lower.", "In one direction its order has next to no stiffness, since its layers or chains are hardly coupled or since couplings cancel, and a lone layer or chain of such spins never quite orders. So the Monte Carlo's figure is only an estimate: the temperature at which the order spreads across the finite sample that was simulated, or across one of its layers. Whether and where the real crystal orders would depend on its anisotropy and on quantum fluctuations, which are left out.", "The magnons are from linear spin-wave theory without anisotropy. Their stiffness is the geometric mean of three principal values that run from 43 to 600 meV Å².", "The response is on a k-mesh of 75 points, with a smearing of 0.05 eV.", "The remaining notes are on the crystal's structure and ground state.", "The crystal's relaxation began in space group C2/m with 13 atoms in the primitive cell, and didn't keep that symmetry.", "Calculated moments can open a gap as narrow as this crystal's in one that is really a metal, as r²SCAN's do in TaSe₂, though a real gap may also be wider."]}, "run_times": {"this_property": ["r²SCAN single point (26 atoms, 32 k-points, spin-polarised, light settings): 9 s on 16 vCPUs (AMD EPYC).", "r²SCAN single point with exchange couplings (26 atoms, 75 k-points, spin-polarised): 9.2 min on 16 vCPUs (Intel Xeon).", "UppASD, classical Heisenberg Monte Carlo temperature scan with the model's ground state and spin waves (8 spins and 806 couplings per cell, supercells of some thousands of spins): 2.9 min on 2 vCPUs (AMD EPYC).", "Together these used 2.6 vCPU-hours."]}}